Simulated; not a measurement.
{"formula": "ScAl3", "space_group": "Pm-3m", "property": "relaxed structure and ground state", "method": {"name": "PBE", "program": "VASP 6.6.1", "in_general": "The crystal is relaxed with density functional theory in VASP, a plane-wave PAW code, using PBE, a GGA functional, with spin. DFT starts from a learned potential's guess (PET-MAD or PET-OMat) where that lies near the starting structure, and from the starting structure too where the guess goes far. A few collinear magnetic orders are tried wherever a moment survives, and the relaxation keeps the starting symmetry unless such an order lowers it. All this is at 0 K, for perfectly ordered crystals, without zero-point energy, spin–orbit coupling, a Hubbard U or long-range dispersion forces. VASP gives the energies, forces and stresses, and our own optimiser moves the atoms and the cell, with the stress corrected for the finite cutoff."}, "values": {"volume_Å3_per_atom": 17.31, "density_g_per_cm3": 3.02, "formation_energy_eV_per_atom": -0.456, "band_gap_eV": 0.0, "magnetic_order": "none"}, "structure": {"cell": {"a": 4.106}, "sites": [["Sc", "1a", 0, 0, 0], ["Al", "3c", 0, 0.5, 0.5]], "relaxed_in": "PBE", "starting_structure": "a calculated one from the Materials Project", "before_relaxation": {"space_group": "Pm-3m", "cell": {"a": 4.088}, "sites": [["Sc", "1a", 0, 0, 0], ["Al", "3c", 0, 0.5, 0.5]]}}, "notes_on_the_results": {"notes": ["Relaxed ScAl₃: space group Pm-3m, 4 atoms in the primitive cell, 17.31 Å³ per atom, 3.02 g/cm³", "Neighbours: Sc has 12 Al at 2.90 Å [cuboctahedron]. Al has 4 Sc at 2.90 Å and 8 Al at 2.90 Å [cuboctahedron].", "Formation energy: −0.456 eV per atom, from hcp Sc (space group P6_3/mmc) and fcc Al (space group Fm-3m).", "Magnetism: no moments survive from a start with parallel spins.", "Band gap (PBE): none, so it is a metal. The density of states at the Fermi level, averaged over about 0.1 eV, is 0.35 per eV per atom."]}, "run_times": {"this_calculation": ["VASP, PBE single point (4 atoms, 5×5×5 k-mesh, spin-polarised, light settings): 14 s on 16 vCPUs (AMD EPYC).", "The learned potential PET-OMat, finite-difference Hessian to precondition DFT's relaxation, 2 runs (4 atoms): 11 to 13 s each on 4 vCPUs (AMD EPYC).", "VASP, PBE relaxation, 2 runs (4 atoms, 2 steps): 26 s (1,458 k-points) and 33 s (250 k-points) on 16 vCPUs (AMD EPYC).", "VASP, PBE single point with band energies (4 atoms, 686 k-points, bands at 78 k-points): 16 s on 16 vCPUs (Intel Xeon).", "Together these used 25 vCPU-minutes."]}}